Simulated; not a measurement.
{"subject": "Segregation of Al in place of Cu to the metastable form of the coincidence interface of Al-terminated θ-CuAl2(001) with N-terminated WC-type TaN(0001)", "series": ["Guests in place of Cu at the metastable form of the coincidence interface of Al-terminated θ-CuAl2(001) with N-terminated WC-type TaN(0001), in which the guest changes", "Al in place of Cu at the interfaces of CuAl2 (θ phase), in which the other material or the faces that meet changes"], "method": "Plane-wave PAW r²SCAN, at a cutoff of 510 eV, with no spin–orbit coupling, zero-point energy or entropy. The periodic cell has 210 sites and one guest for every 1.08 nm² of the interface, 8.5 Å from its images. Its size is fixed, and its second interface, whose atoms are held, is 13.9 Å away across the CuAl2. The learned potential PET-MAD proposed forms at the interface from 41 starts. r²SCAN relaxed 7 of those forms, mostly the likeliest to be lowest. The perfect crystal, in a cell of 96 sites, was searched likewise. A guest beside a vacancy wasn't tried, and a large one may lie lower there. Nor was it tried on the sites of the TaN or inside that, where it may lie lower. Relaxations ran to 0.015 eV/Å, looser than the program's default, on 4 k-points with a Gaussian smearing of 0.25 eV. Each energy is a single point on 24 k-points, at a smearing of 0.15 eV, with a search for lower electronic states, extrapolated to no smearing. In those the program solves a few k-points and interpolates to the rest, which isn't its default, and the search's trials take a coarser mesh. The other cells' meshes are about as dense. The other methods are such single points on r²SCAN's lowest structures, scaled to their own volume of CuAl2: PBEsol (480 eV, lengths × 1.0011) and RPBE (480 eV, lengths × 1.0199). Neighbours are an element's atoms up to 1.25 times as far as its nearest. A Bader charge is left out where the program warned that the basins are ill-defined. A segregation energy is a form's energy less that of the guest's lowest form in the perfect crystal, so a negative one means that the interface binds it. Whether the guest would dissolve or precipitate isn't tested.", "known_errors": "In our tests on 6 cases at interfaces, twice the area moved the lowest segregation energy by 0.04 eV on average (8% of the mean size, and at most 0.11 eV), and the change in the work of separation by 0.07 eV on average (8% of the mean size, and at most 0.18 eV). Harder searches on other potentials found a form over 0.05 eV lower, in the bulk or at the interface, in none of 20 random cases, and on the faces in 4 of 20. None of those tests had a compound wire or SiO2. ", "lab_check": "Too few measurements could be compared to pass or fail our segregation energies at interfaces. Against the only one, a loosely measured enthalpy at Al's interface with Al₂O₃, r²SCAN bound the guest too weakly, by 57% of the measured size.", "clean_interface": {"method": "r²SCAN", "surface_cells_of_wire_and_partner": [3, 15], "angle_between_their_shortest_lattice_vectors_deg": 15.0, "wire_strain_percent": 0, "partner_principal_strains_percent": [0.1, -3.7], "wire_thickness_A": 13.9, "partner_thickness_A": 9.8, "wire_atoms_in_a_full_layer": 18, "wire_atoms_added_at_the_interface": 15, "wires_outer_layers": [{"atoms": 14, "spacing_from_the_partners_first_layer_A": 1.09}], "pairs_across_the_interface": {"Al-N": {"shortest_A": 1.87, "within_2.3_A": {"pairs_per_nm2": 38.9, "mean_A": 1.99}}, "Al-Ta": {"shortest_A": 2.94, "within_3.49_A": {"pairs_per_nm2": 38.9, "mean_A": 3.05}}, "Cu-N": {"shortest_A": 3.08}, "Cu-Ta": {"shortest_A": 4.49}}, "work_of_separation_J_m2": 5.51, "parted_face": "The faces keep the interface's own arrangement or number of atoms, so they aren't both perfect.", "work_of_adhesion_against_a_perfect_face_J_m2": 4.86, "work_of_parting_one_layer_within_the_wire_J_m2": 2.47, "found_by": "learned potentials' searches over translations and the number of the wire's formula units, with the lowest forms relaxed in r²SCAN. The orientation and termination were chosen, and the interface was kept sharp.", "antisites": "The clean interface already has Cu on or near sites of the crystal's Al (2.6 to 3.1 Å from the plane) and Al on a site of the crystal's Cu (3.6 Å from the plane). Sites here are named by their atoms in the clean cell. So a guest or vacancy in such an atom's place is really on the other sublattice, and its binding includes that antisite's removal, while the other element in its place restores the crystal's order."}, "doubts": ["Some of these results are doubtful; see the notes after them."], "in_the_perfect_crystal": [{"form": "in place of Cu", "r²SCAN": {"site_without_the_guest": {"neighbours": "2 Cu at a mean 2.40 Å and 8 Al at a mean 2.56 Å", "Voronoi_volume_A3": 12.1}, "guest_to_neighbours_A": {"Cu": [2.37, 2.37], "Al": [2.66, 2.66, 2.66, 2.66, 2.66, 2.67, 2.67, 2.67]}, "guest_Voronoi_volume_A3": 13.3, "largest_move_of_the_host_A": 0.11, "guest_Bader_charge_e": 0.19}}], "at_the_interface": [{"form": "in place of Cu, 2.9 Å from the plane (the roomiest site)", "such_places_per_nm2": 0.93, "r²SCAN": {"site_without_the_guest": {"neighbours": "7 Al at a mean 2.71 Å and 4 Cu at a mean 2.90 Å", "Voronoi_volume_A3": 16.6}, "guest_to_neighbours_A": {"Al": [2.61, 2.78, 2.85, 2.88, 2.91, 2.92, 3.01], "Cu": [2.68, 2.71, 2.74, 2.93]}, "guest_Voronoi_volume_A3": 17.6, "largest_move_of_the_host_A": 0.13, "segregation_energy_eV": -0.9}}, {"form": "in place of Cu, 2.6 Å from the plane", "such_places_per_nm2": 0.93, "r²SCAN": {"site_without_the_guest": {"neighbours": "6 Al at a mean 2.60 Å and 3 Cu at a mean 2.66 Å", "Voronoi_volume_A3": 16.2}, "guest_off_that_site_A": 0.6, "guest_to_neighbours_A": {"Cu": [2.46, 2.57, 2.61], "Al": [2.64, 2.77, 2.82, 3.01, 3.07, 3.09, 3.13, 3.22], "N": [3.38, 3.83, 3.87]}, "guest_Voronoi_volume_A3": 17.6, "largest_move_of_the_host_A": 0.19, "guest_Bader_charge_e": 0.82, "segregation_energy_eV": -0.77}}, {"form": "in place of Cu, 2.7 Å from the plane", "such_places_per_nm2": 0.93, "r²SCAN": {"site_without_the_guest": {"neighbours": "1 Cu at a mean 2.46 Å and 8 Al at a mean 2.70 Å", "Voronoi_volume_A3": 14.8}, "guest_to_neighbours_A": {"Cu": [2.41], "Al": [2.66, 2.71, 2.8, 2.8, 2.82, 2.85, 2.87, 2.91, 2.99, 3.04, 3.13]}, "guest_Voronoi_volume_A3": 15.7, "largest_move_of_the_host_A": 0.18, "segregation_energy_eV": -0.59}}, {"form": "in place of Cu, 2.6 Å from the plane", "such_places_per_nm2": 0.93, "r²SCAN": {"site_without_the_guest": {"neighbours": "5 Al at a mean 2.56 Å, 4 Cu at a mean 2.56 Å and 3 N at a mean 3.68 Å", "Voronoi_volume_A3": 13.7}, "guest_to_neighbours_A": {"Cu": [2.45, 2.46, 2.53, 2.74], "Al": [2.55, 2.59, 2.7, 2.8, 2.87, 3.11], "N": [3.29, 3.98]}, "guest_Voronoi_volume_A3": 14.6, "largest_move_of_the_host_A": 0.17, "segregation_energy_eV": -0.56}}, {"form": "in place of Cu, 2.5 Å from the plane", "such_places_per_nm2": 0.93, "r²SCAN": {"site_without_the_guest": {"neighbours": "4 Cu at a mean 2.69 Å and 6 Al at a mean 2.56 Å", "Voronoi_volume_A3": 13.6}, "guest_to_neighbours_A": {"Cu": [2.36, 2.58, 2.69], "Al": [2.62, 2.65, 2.68, 2.69, 2.76, 2.82]}, "guest_Voronoi_volume_A3": 14.8, "largest_move_of_the_host_A": 0.22, "segregation_energy_eV": -0.51}}, {"form": "in place of Cu, 2.5 Å from the plane", "such_places_per_nm2": 0.93, "r²SCAN": {"site_without_the_guest": {"neighbours": "6 Al at a mean 2.53 Å, 4 Cu at a mean 2.67 Å and 3 N at a mean 3.50 Å", "Voronoi_volume_A3": 13.2}, "guest_to_neighbours_A": {"Cu": [2.46, 2.55, 2.6, 2.77], "Al": [2.58, 2.59, 2.6, 2.66, 2.71, 3.03], "N": [3.36, 3.77, 3.79]}, "guest_Voronoi_volume_A3": 14.3, "largest_move_of_the_host_A": 0.22, "segregation_energy_eV": -0.3}}, {"form": "in place of Cu, 2.5 Å from the plane (the tightest site)", "such_places_per_nm2": 0.93, "r²SCAN": {"site_without_the_guest": {"neighbours": "6 Al at a mean 2.53 Å, 3 Cu at a mean 2.50 Å and 1 N at a mean 3.08 Å", "Voronoi_volume_A3": 12.8}, "guest_off_that_site_A": 0.34, "guest_to_neighbours_A": {"Cu": [2.41, 2.45, 2.51], "Al": [2.49, 2.59, 2.6, 2.64, 2.99, 3.06]}, "guest_Voronoi_volume_A3": 14.3, "largest_move_of_the_host_A": 0.3, "segregation_energy_eV": -0.09}}], "lowest_form": {"segregation_energy_eV": {"r²SCAN": -0.9, "PBEsol": -0.96, "RPBE": -0.72}, "agreement": "The methods agree on the sign. In r²SCAN, PBEsol and RPBE the interface binds the guest. They span 0.24 eV, or 25% of the largest."}, "cohesion": {"method": "The cell is parted between its two materials by 13 Å of vacuum, with a dipole correction, and relaxed. The change in the work of separation is the guest's energy on the faces less that in its lowest form at the interface (Rice and Wang's measure), so a positive one strengthens it and a negative one embrittles it. This is ideal brittle parting, with no plasticity, and it matters only as far as the guest gathers there. r²SCAN relaxed 6 of the potential's forms on the faces. The two materials stay joined at the cell's second interface.", "lab_check": "This sort missed its lab check, of the sign of a guest's effect on adhesion. With the guest in the lowest form that counted on either face, r²SCAN (in some cases r²SCAN+rVV10) had the right sign in 12 of 13 cases where it lowers a measured adhesion, and in 6 of 11 where it raises one (3 of 11 before we found values on oxides' faces unsound, and stopped counting them). With the guest kept on the wire's face those were 9 of 13 and 9 of 11. Most of the measurements are loose, and a bare face can be far more reactive than a real one.", "doubts": ["Some of these results are doubtful; see the notes after them."], "with_the_guest_on_the_face_of_the_wire": {"form": "in place of Cu, 2.5 Å beneath the outermost plane of the face of CuAl2", "r²SCAN": {"site_without_the_guest": {"neighbours": "7 Al at a mean 2.69 Å and 4 Cu at a mean 2.55 Å", "Voronoi_volume_A3": 14.4}, "guest_to_neighbours_A": {"Cu": [2.47, 2.51, 2.51, 2.6], "Al": [2.68, 2.69, 2.75, 2.75, 2.88, 2.93, 2.99]}, "guest_Voronoi_volume_A3": 15.6, "largest_move_of_the_host_A": 0.17, "change_in_work_function_eV": -0.05, "segregation_energy_eV": -0.88}, "change_in_work_of_separation_eV_per_guest": {"r²SCAN": 0.02, "PBEsol": 0.09, "RPBE": -0.01}, "at_this_coverage": {"r²SCAN": {"J_m2": 0.0, "percent_of_the_clean_work": 0.1}}, "agreement": "In PBEsol it raises the work of this parting, which may not be the easiest. In r²SCAN and RPBE the value is within 0.05 eV of zero. They span 0.10 eV, or 111% of the largest."}, "with_the_guest_on_the_face_of_the_other_material": "No form there counted, so there's no value, though that parting may be the easier one.", "notes_on_the_results": {"doubts": ["Relaxed again without the guest, the host of the form on the CuAl2 ends in another form, 0.23 eV below the clean parted cell in r²SCAN. The guest's energies there count from that host. If it takes that form only once the guest has gone, they're too high by as much.", "The host's moves on the faces count from a stored cell, which moves by up to 1.5 Å with no guest.", "The clean CuAl2 parts more easily within itself, so this isn't where the joint would break, and its own atoms may also gain by staying on the other face.", "So its faces are metastable, and the value of a guest that disturbs them is unsure by up to about 1.8 eV."]}}, "structure": {"about": "The lowest form at the interface, relaxed in r²SCAN, in Å, from the guest outwards. The interface is normal to z.", "cell": [[6.001, 6.001, 0.0], [-12.001, 6.001, 0.0], [1.547, -1.258, 23.651]], "atoms": "Al 0.00 0.00 0.00; Al -0.71 0.53 -2.45; Cu 0.26 2.46 -1.05; Cu -2.00 1.78 -0.39; Cu 2.12 1.71 0.31; Al 1.54 0.34 2.28; Al -0.45 -1.66 2.28; Al -2.70 -0.49 -0.86; Al 2.79 -0.82 -0.06; Al 1.18 -1.38 -2.28; Cu -1.78 -2.30 0.34; Al 0.71 -2.92 -0.05; Al 2.25 1.45 -2.20; N 0.46 1.51 3.40; N 1.19 -1.30 3.31; Al -1.68 -2.63 -2.15; N -1.62 -0.57 3.39; Al 0.83 3.00 2.25; Al -3.11 -0.95 2.22; Al 2.36 -2.47 2.20; Al -0.98 4.21 0.09; Cu 0.22 2.54 -3.50; Cu -2.78 -0.51 -3.37; Cu -4.36 0.97 0.20; Al -1.84 3.47 -2.34; N 3.21 0.68 3.35; Cu 3.20 -0.47 -3.45; Al -3.83 1.59 -2.26; Ta -0.02 -0.09 4.77; N -0.78 -3.33 3.35; Al 4.64 1.25 0.08; N -2.46 2.34 3.41; Cu -4.52 -1.67 0.30; Cu 0.27 -3.45 -3.37; Al 3.58 2.30 2.29; Al 1.21 0.51 -4.68; Al -0.72 -1.46 -4.63; Al -2.02 3.82 2.35; Al 4.37 -0.50 2.25; Al -3.94 1.90 2.33; Al 3.48 -3.65 -0.06; Al 0.39 -4.51 2.24; Al -3.76 3.51 0.07; Al -1.88 1.58 -4.59; Al 4.17 -2.41 -2.31; Al 2.18 -4.44 -2.21; N -0.38 4.27 3.35; N -4.38 0.26 3.34; Ta -0.80 2.67 4.78; N -3.59 -2.52 3.38; Ta 2.00 1.89 4.82; Al -4.88 -1.47 -2.22; Ta -2.79 0.69 4.77; N 3.99 -2.12 3.30; Ta 2.79 -0.91 4.79; N 2.01 -4.10 3.30; Ta -2.00 -2.12 4.82; Ta 0.80 -2.91 4.79; Al 5.52 -1.35 0.00; Al 2.30 -2.45 -4.62; Al 5.27 0.42 -2.32; Al -5.85 -0.24 2.20; Cu -2.72 5.59 -1.02; Al 4.16 1.65 -4.50; Al -3.73 -2.52 -4.48; N 0.39 1.49 6.24; N -1.61 -0.51 6.24; Cu 0.25 2.62 -5.90; N 1.19 -1.30 6.23; Cu -5.89 2.56 -1.04; Cu -2.77 -0.64 -5.88; Al 5.20 -3.34 2.16; Al -0.71 4.58 -4.62; Al 3.21 -5.30 2.16; Al -4.80 0.44 -4.55; Cu 0.30 -3.37 -5.84; Al -0.71 0.50 -6.70; Al -3.72 3.44 -4.53; Cu 3.20 -0.30 -6.00; N 6.00 -0.12 3.32; N -3.20 5.12 3.27; Cu -6.83 0.67 0.26; Ta 4.80 1.08 4.80; N -5.23 3.08 3.28; Ta -4.80 -1.32 4.82; Ta -3.62 3.50 4.80; Ta 3.60 -3.71 4.77; N 3.19 0.68 6.24; N -2.41 2.29 6.23; Cu -2.76 5.56 -3.45; N -0.80 -3.31 6.24; Al -6.76 0.55 -2.27; Al 5.15 -1.51 -4.78; Cu -5.82 2.56 -3.49; Cu 7.36 0.55 0.16; Ta -5.61 1.48 4.78; Al 1.32 -1.53 -7.25; Ta 5.59 -1.72 4.77; N -0.41 4.29 6.24; Al 7.19 -1.28 2.20; Al 2.54 2.05 -6.90; N -4.40 0.29 6.23; N -3.61 -2.50 6.26; Al 7.21 -1.41 -2.23; N 3.99 -2.11 6.21; Ta -0.01 -0.11 7.69; N 2.00 -4.11 6.22; Al -3.58 1.56 -6.80; N -7.20 1.09 3.32; Al -1.31 -2.31 -7.63; Ta 1.99 1.89 7.71; Ta -0.81 2.69 7.71; Ta 2.79 -0.91 7.68; Ta -2.81 0.69 7.70; Ta -2.01 -2.11 7.71; Ta 0.80 -2.91 7.69; Al 2.42 -4.34 -6.61; Al -1.52 3.81 -7.32; Cu -2.70 5.47 -5.84; Al 7.14 0.42 -4.49; Cu -5.72 2.39 -5.90; Al 5.50 0.51 -6.61; Al -4.91 -1.29 -6.98; N 6.00 -0.11 6.21; Cu 0.43 2.45 -8.36; Cu -0.25 -0.28 -8.81; Cu -3.03 -0.54 -8.42; Ta 7.60 0.30 4.78; Ta -7.60 -0.50 4.78; Cu -1.95 1.63 -8.68; Cu 2.13 0.36 -8.79; Al 4.03 -1.41 -8.00; Ta 4.80 1.09 7.68; Al -7.77 1.56 -4.63; Ta -3.61 3.49 7.68; Ta -4.80 -1.31 7.71; Cu 0.73 -3.84 -8.33; Ta 3.60 -3.72 7.68; N 4.79 -4.91 6.22; N 0.38 1.50 9.14; N 1.19 -1.31 9.11; N -1.61 -0.50 9.14; Al -4.78 4.50 -6.72; Ta -5.60 1.48 7.69; Ta 5.59 -1.71 7.66; N 6.79 -2.91 6.22; N 3.19 0.69 9.10; N -0.80 -3.30 9.11; N -2.41 2.30 9.14; Cu 4.38 1.27 -8.65; Cu 3.38 -3.70 -8.71; Al -6.88 0.70 -7.36; N -0.40 4.28 9.14; N -3.61 -2.50 9.14; N 3.98 -2.11 9.09; N -4.41 0.30 9.14; N 1.99 -4.11 9.12; Al -3.71 3.33 -8.90; Cu -3.00 5.75 -8.28; Ta -0.01 -0.10 10.60; Cu -1.44 3.66 -9.90; Cu -6.12 2.92 -8.32; Al 0.11 1.63 -10.65; Al 0.95 -1.24 -10.66; Ta 7.60 0.29 7.68; N 8.80 -0.90 6.22; Ta -7.60 -0.52 7.68; Al -2.00 -0.53 -10.65; N 5.99 -0.10 9.09; Ta 2.00 1.91 10.61; Ta 2.81 -0.91 10.57; Ta -2.80 0.69 10.62; Ta -2.02 -2.13 10.61; Ta 0.81 -2.93 10.60; Ta -0.81 2.68 10.67; Al 6.51 -0.32 -8.97; Al -4.95 -1.59 -9.85; Al -4.32 1.02 -10.24; Al 3.24 2.32 -10.54; Al 4.03 -0.43 -10.57; N 4.80 -4.91 9.11; Al 1.57 -4.09 -10.67; Ta 4.78 1.10 10.54; N -0.34 -0.05 -11.63; N 6.79 -2.91 9.10; Ta -3.64 3.54 10.58; Ta -4.79 -1.32 10.65; Ta 3.63 -3.72 10.58; N 1.67 1.96 -11.69; N 0.52 -2.82 -11.65; N 2.47 -0.85 -11.71; Ta 5.57 -1.70 10.51; N -1.10 2.72 -11.69; N -2.35 -2.09 -11.65; Ta -5.64 1.50 10.60; N -3.13 0.70 -11.67; Cu -3.58 5.13 -10.52; Al -5.67 3.36 -10.69; N 4.36 1.15 -11.73; N 3.23 -3.73 -11.67; N 8.78 -0.89 9.10; N -5.14 -1.24 -11.70; N 5.17 -1.59 -11.71; N -4.07 3.58 -11.73; N -5.94 1.58 -11.48; Ta -7.61 -0.53 10.56; Ta 7.55 0.31 10.62; Al -7.60 1.09 -10.62; N -1.94 5.60 -11.69; N 7.23 0.42 -11.75"}, "notes_on_the_results": {"doubts": ["The clean interface is only metastable. "]}, "run_times": ["relaxations with the learned potential PET-MAD, which propose the guest's sites, 3 runs (96 to 210 atoms): 76 to 728 s each on 16 vCPUs (AMD EPYC).", "r²SCAN relaxation, 2 runs (96 atoms): 94 to 129 s each on 8 vCPUs (AMD EPYC, Intel Xeon).", "r²SCAN single point, with a search for lower electronic states, in the DFT code, 2 runs (96 atoms): 359 to 1,517 s each on 8 vCPUs (AMD EPYC, Intel Xeon).", "PBEsol stresses of the perfect crystal, for its lattice, in the DFT code (6 atoms): 51 s on 16 vCPUs (AMD EPYC).", "PBEsol single point, with a search for lower electronic states, in the DFT code, 2 runs (96 atoms): 186 to 201 s each on 8 vCPUs (AMD EPYC, Intel Xeon).", "RPBE stresses of the perfect crystal, for its lattice, in the DFT code (6 atoms): 49 s on 16 vCPUs (AMD EPYC).", "RPBE single point, with a search for lower electronic states, in the DFT code, 2 runs (96 atoms): 235 to 646 s each on 8 vCPUs (AMD EPYC, Intel Xeon).", "r²SCAN relaxation, 19 runs (210 atoms): 314 to 4,486 s each on 16 vCPUs (AMD EPYC, Intel Xeon).", "r²SCAN single point, with a search for lower electronic states, in the DFT code, 8 runs (210 atoms): 1,315 to 1,942 s each on 16 vCPUs (AMD EPYC, Intel Xeon).", "PBEsol single point, with a search for lower electronic states, in the DFT code, 3 runs (210 atoms): 34 to 62 s each on one H200.", "RPBE single point, with a search for lower electronic states, in the DFT code, 3 runs (210 atoms): 31 to 64 s each on one H200.", "r²SCAN relaxation (210 atoms): 38 s on one H200.", "r²SCAN single point, with a search for lower electronic states, in the DFT code (210 atoms): 153 s on one H200.", "r²SCAN relaxation, 2 runs (210 atoms): 31 to 34 s each on one H100.", "r²SCAN single point, with a search for lower electronic states, in the DFT code, 5 runs (210 atoms): 2,128 to 6,257 s each on 32 vCPUs (AMD EPYC, Intel Xeon).", "PBEsol single point, with a search for lower electronic states, in the DFT code, 3 runs (210 atoms): 1,223 to 1,818 s each on 32 vCPUs (Intel Xeon).", "RPBE single point, with a search for lower electronic states, in the DFT code, 3 runs (210 atoms): 1,861 to 4,214 s each on 32 vCPUs (Intel Xeon)."]}